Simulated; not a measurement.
{"formula": "Sc5CoPt4", "space_group": "P4/mmm", "property": "magnetic moments under pressure", "method": {"name": "r²SCAN, from cells of slightly less and more volume with the shape and atoms relaxed, at 0 K", "program": "dft", "known_error": "In our tests of r²SCAN on three strongly magnetic metals, the net moment's fall with pressure was within 12% of the measured one in two of them, but three times too small in YFe₂, and in 29 crystals whose d ln m/d ln V was 1 or more, another meta-GGA found no magnetic order in half, and typically differed by a factor of two in the rest."}, "notes": ["The values leave out spin–orbit coupling.", "The remaining notes are on the crystal's structure and ground state.", "r²SCAN puts the magnetic metals Cr, Fe and Co too low in energy beside many of their compounds, so one that has been made can seem unstable, most of all where that element is among its competing phases.", "r²SCAN can give a metal moments that are too large, or that the real one lacks, and can choose the wrong order."], "caution": "Some of these results are doubtful; see the notes after them.", "values": {"log_moment_slope_with_log_volume": 1.27, "hydrostatic_bulk_modulus_GPa": 139}, "structure": {"cell": {"a": 3.285, "c": 16.061}, "sites": [["Sc", "1a", 0, 0, 0], ["Sc", "2g", 0, 0, 0.2031], ["Sc", "2g", 0, 0, 0.4052], ["Co", "1d", 0.5, 0.5, 0.5], ["Pt", "2h", 0.5, 0.5, 0.1012], ["Pt", "2h", 0.5, 0.5, 0.3023]], "relaxed_in": "r²SCAN", "starting_structure": "a calculated one from the Alexandria database"}, "ground_state": {"method": "r²SCAN", "program": "dft", "energy_above_hull_meV_per_atom": 18, "magnetic_order": "antiferromagnetic"}, "notes_on_the_results": {"notes": ["With 2% less and more volume (steps of 0.02 in ln V), and the shape and atoms relaxed, in the same magnetic order, the pressure changes by +2.89 and −2.65 GPa, which is a bulk modulus of 139 GPa. Each 1% of volume changes a by 0.39% and c by 0.22%.", "The integral of the spin density's size, which is 0.26 μB per atom, changes by −2.70% when squeezed and by +2.38% when stretched, so d ln m/d ln V is 1.27.", "Its elastic constants didn't settle whether the structure is mechanically stable, and these results are for it with its symmetry kept."]}, "run_times": {"this_property": ["r²SCAN relaxation in a fixed cell, 7 runs (20 atoms, 242 k-points, spin-polarised): from 41 s (1 step) to 89 s (4 steps) on 16 vCPUs (AMD EPYC), summing to 7.4 min."]}}